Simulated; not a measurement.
{"formula": "CaGeTe2", "space_group": "P4/mmm", "property": "band gap", "method": {"name": "HSE06, without phonons or spin–orbit coupling, but for the values that name the coupling", "program": "dft", "known_error": "In our tests on 150 semiconductors to which it gave 1 to 4 eV, HSE06 missed the measured gap by 0.3 eV on average, and was up to about 1 eV too narrow in ionic ones."}, "notes": ["The change that spin–orbit coupling makes to the gap is from HSE06 made self-consistent with it.", "In our tests on 16 gaps under 4 eV, HSE06 with the coupling was 0.2 eV narrower than measured on average, and it can be 1 eV narrower in an ionic crystal."], "caution": "The crystal's structure or ground state is in some doubt; see the notes after the results.", "structure": {"cell": {"a": 4.356, "c": 6.191}, "sites": [["Ca", "1a", 0, 0, 0], ["Ge", "1d", 0.5, 0.5, 0.5], ["Te", "1b", 0, 0, 0.5], ["Te", "1c", 0.5, 0.5, 0]], "relaxed_in": "r²SCAN+rVV10", "starting_structure": "a calculated one from the Open Quantum Materials Database"}, "values": {"band_gap_eV": 1.04, "gap_type": "direct", "valence_top_at": "R", "conduction_bottom_at": "R", "least_direct_gap_eV": 1.04, "band_gap_with_spin_orbit_eV": 0.91, "least_direct_gap_with_spin_orbit_eV": 0.91}, "ground_state": {"method": "r²SCAN+rVV10", "program": "dft", "energy_above_hull_meV_per_atom": 82, "band_gap_eV": 0.74, "band_gap_with_spin_orbit_eV": 0.64, "magnetic_order": "none"}, "notes_on_the_results": {"notes": ["The remaining notes are on the crystal's structure and ground state.", "Another structure of this formula, one from Alexandria in space group Pm, lies 35 meV per atom below the crystal."]}, "run_times": {"this_property": ["HSE06 single point with band energies (4 atoms, 108 k-points, bands at 4 k-points): 19 s on 16 vCPUs (Intel Xeon).", "HSE06 single point (4 atoms, 32 k-points): 7 s on 16 vCPUs (Intel Xeon).", "HSE06+SOC single point (4 atoms, 32 k-points): 26 s on 16 vCPUs (Intel Xeon).", "Together these used 14 vCPU-minutes."]}}